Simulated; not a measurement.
{"fragment": "Ni", "formula": "Ni", "face": "NiAl(110)", "about": "Part of a network of reactions for the thermal atomic layer deposition of NiAl on itself. The slab was cut from the crystal at rev-vdW-DF2's lattice (a = 2.881 Å), and is 6.2 Å thick, with its lowest 50% of atoms held and Al and Ni outermost. In rev-vdW-DF2 it had the lowest surface energy of 8 endings of 5 low-index faces that aren't polar, each in its smallest cell, at chemical potentials midway between those of the film's equilibria with its two neighbouring solids. In rev-vdW-DF2's tests of this slab with Cl, CO and an adatom, a finer k-mesh than the energies' moved an energy of adsorption by up to 0.02 eV (1.2%), a wider cell (where the site was the same) by 0.01 eV (1.1%), and more held layers by 0.04 eV (2.9%), where the percentages are of those energies' mean size.", "method": "Plane-wave PAW DFT. rev-vdW-DF2 made the structures and vibrations, from starts that learned potentials proposed, and r²SCAN+rVV10, optB88-vdW and RPBE are single points on those structures. optB88-vdW is close kin to rev-vdW-DF2, so their agreement shows little, and RPBE has no dispersion, so it binds large fragments too weakly. A star marks what is adsorbed. Each fragment is alone in its cell on a clean face, where a film that grows is crowded and rough. Energies are electronic, with no zero-point energy unless they say so. The slab is Al32Ni32, with its lowest 32 atoms held, in a cell of 0.94 nm² by 20 Å, with a dipole correction. Its k-mesh is 2×2 shifted for structures and 3×3 for energies, which are extrapolated from a Gaussian smearing of 0.2 eV. Each energy had a search for lower electronic states. rev-vdW-DF2's also tested for a magnet, and the other methods have spin only where it found one. Free molecules and solids were relaxed in rev-vdW-DF2 too, in cells and meshes of their own, and each method has one cutoff for them and the slab. Atoms count as bonded within 1.22 times the sum of their covalent radii plus 0.1 Å, and hollows of different stacking aren't told apart. Wavenumbers are with the slab held still, so by the reduced mass the stretch of a bond to one of its atoms is too low, by up to about half where that atom is much the lighter.", "search": "The learned potential PET-MAD relaxed 32 starts, which were made by docking it at random sites. Another learned potential relaxed 48 more starts. DFT relaxed 3 of the proposed structures.", "known_errors": ["Against 9 binding energies of H, O and small molecules on Ru, Rh and Ir, derived from measurements, the mean absolute error was 0.33 eV (29% of the mean size) in rev-vdW-DF2, 0.49 (43%) in r²SCAN+rVV10, 0.33 (29%) in optB88-vdW and 0.29 (25%) in RPBE. In rev-vdW-DF2, all of them were too strong. RPBE's error is mostly that of NH₃ and two alkanes, which it binds too weakly or not at all. In rev-vdW-DF2, 7 differences between them of over 0.2 eV (0.61 on average) were 25% off, and 100% had the right sign. So rev-vdW-DF2 missed our pass mark (0.2 eV and 25%, with differences under 50% off and 85% right in sign). Trends between faces are barely tested. No measured case had a halogen, a precursor or a large ligand, or was on Mo or a compound.", "A random 75 early fragments were searched again, about three times as hard and from another seed. In rev-vdW-DF2 that found a state over 0.1 eV lower (3% of a mean formation energy) in 6 of them, by at most 0.8 eV. The larger ones among them had had about 50 to 65 starts on PET-MAD, where later ones have 112."], "formation_energy_eV": {"reaction": "Ni(solid) → Ni*", "rev-vdW-DF2": 0.96, "r²SCAN+rVV10": 1.2, "optB88-vdW": 0.92, "RPBE": 0.87, "range": "0.33 eV, 33% of their mean size (0.28 eV without RPBE)", "signs": "agree"}, "in_rev-vdW-DF2": {"bonded": "Ni to 2 Al and 2 Ni", "bonds_to_the_slab_Å": {"Ni1–Ni(s)": [2.3, 2.3], "Ni1–Al(s)": [2.43, 2.43]}, "bader_charge_e": -0.65, "work_function_eV": {"clean": 4.89, "with_it": 4.69}, "d_band_centre_of_the_bonded_atoms_when_clean_eV": -1.53, "largest_move_of_a_slab_atom_Å": 0.25, "wavenumbers_cm-1": "115 150 191", "poses_and_their_eV_above_it_on_the_structures_mesh": [["Ni to 2 Al and 2 Ni", 0.0], ["Ni to 2 Al and 1 Ni", 0.19], ["Ni to 2 Al and 2 Ni", 0.19]], "structure_Å": "Ni1 0.00 0.00 1.41; Al(s) -1.63 1.15 0.03; Al(s) 1.63 -1.15 0.03; Ni(s) -0.97 -1.38 -0.15; Ni(s) 0.97 1.38 -0.15"}, "run_times": ["a search for a fragment's poses with the learned potential PET-MAD (65 atoms): 42 s on 16 vCPUs (AMD EPYC).", "relaxations with a learned potential, and not DFT (65 atoms): 4 s on one shared H100.", "rev-vdW-DF2 relaxation of a slab, 4 runs (64 to 65 atoms): 23 to 46 s each on 16 vCPUs (AMD EPYC).", "rev-vdW-DF2 single point on a slab, with a search for lower electronic states, 3 runs (64 to 65 atoms): 11 to 162 s each on 16 vCPUs (AMD EPYC).", "r²SCAN+rVV10 single point on a slab, with a search for lower electronic states, 2 runs (64 to 65 atoms): 55 to 70 s each on 16 vCPUs (AMD EPYC).", "optB88-vdW single point on a slab, with a search for lower electronic states, 2 runs (64 to 65 atoms): 19 to 27 s each on 16 vCPUs (AMD EPYC).", "RPBE single point on a slab, with a search for lower electronic states, 2 runs (64 to 65 atoms): 16 to 24 s each on 16 vCPUs (AMD EPYC).", "rev-vdW-DF2 force constants of an adsorbate by finite differences in the DFT code (65 atoms): 61 s on 16 vCPUs (AMD EPYC)."]}